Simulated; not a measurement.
{"formula": "Mg2MnGaN4", "space_group": "Pmn2_1", "property": "effective masses", "method": {"name": "r²SCAN without spin–orbit coupling or phonons, as the bare bands' conductivity masses, averaged over each edge's carriers at 300 K", "program": "The DFT code and BoltzTraP2 26.3.1", "known_error": "We have no test on magnets, whose masses depend strongly on the functional."}, "notes": ["A carrier's mass is the harmonic mean over directions.", "The distance to the next band is the least at one k-point, among the states within 0.1 eV of the edge.", "A density-of-states mass is that of one band with both spins which would hold as many carriers.", "The moments are held in their order, which a real crystal may have lost at 300 K. Another order, even of nearly the same energy, can halve or double a heavy mass.", "Coordinates of k are in the reciprocal axes of the conventional cell.", "The remaining notes are on the crystal's structure and ground state.", "r²SCAN can choose the wrong magnetic order, or give one to a crystal that really has none."], "caution": "Some of these results are doubtful; see the notes after them.", "values": {"electron_mass_mₑ": 1.1, "electron_masses_by_direction_mₑ": {"along a": 0.47, "along b": 2.3, "along c": 4.4}, "electron_density_of_states_mass_mₑ": 2.1, "effective_density_of_conduction_states_at_300_K_per_cm3": 7.6e+19, "conduction_bottom_at": "zone-boundary point k = (0.5, 0, 0)", "distance_to_the_next_conduction_band_of_its_spin_eV": 0.0, "distance_to_the_conduction_bottom_of_the_other_spin_eV": 0.75, "hole_mass_mₑ": 1.6, "hole_masses_by_direction_mₑ": {"along a": 0.87, "along c": 1.5, "along b": 7.7}, "hole_density_of_states_mass_mₑ": 1.2, "effective_density_of_valence_states_at_300_K_per_cm3": 3.4e+19, "valence_top_at": "Γ", "distance_to_the_next_valence_band_of_its_spin_eV": 0.64, "distance_to_the_valence_top_of_the_other_spin_eV": 1.25}, "structure": {"cell": {"a": 6.372, "b": 5.7, "c": 5.14}, "sites": [["Mg", "4b", 0.2486, 0.1726, 0], ["Mn", "2a", 0, 0.6675, 0.0063], ["Ga", "2a", 0, 0.3468, 0.5048], ["N", "2a", 0, 0.3778, 0.8832], ["N", "2a", 0, 0.6539, 0.3491], ["N", "4b", 0.2375, 0.8174, 0.9087]], "relaxed_in": "r²SCAN", "starting_structure": "a calculated one from the Alexandria database"}, "ground_state": {"method": "r²SCAN", "program": "dft", "energy_above_hull_meV_per_atom": 135, "magnetic_order": "ferromagnetic"}, "notes_on_the_results": {"notes": ["Two bands of one spin meet at the conduction bottom, to within 5 meV.", "The gap of these bands, 0.52 eV, is well under HSE06's, 1.60, but HSE06 can overstate the gaps of such compounds, so either may be the nearer.", "The real crystal may be a metal, without these band edges.", "The remaining notes are on the crystal's structure and ground state.", "The gap depends on the magnetic order: on the k-points of the final runs in r²SCAN, an order with opposed spins at +1.1 meV per Mn has a gap about 0.7 eV wider than the given order's.", "Without a U, the gap in r²SCAN of a compound with moments on an open d shell can be several times too narrow."]}, "run_times": {"this_property": ["r²SCAN single point with band energies, 7 runs (16 atoms, 240 k-points, spin-polarised): from 15 s (bands at 1 k-point) to 46 s (bands at 320 k-points) on 16 vCPUs (AMD EPYC), summing to 3.9 min.", "BoltzTraP2, band interpolation and Boltzmann transport (16 atoms, 4 bands, 813 irreducible k-points): 24 s on 4 vCPUs (Intel Xeon).", "Together these used 63 vCPU-minutes."]}}